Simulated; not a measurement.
{"formula": "CaMg2VF8", "space_group": "Cmmm", "property": "orbital make-up of the electronic states", "method": {"name": "r²SCAN+U (U = 1 eV on V), with Löwdin's projections of the states", "program": "our DFT code", "known_error": "In our tests on eleven compounds of Cr to Ni, VASP's U, which acts on other orbitals than our DFT code's, gave the d states 1 to 9 points more of the valence edge, in one made the lowest empty state another band's, and moved the d states' centre up by up to 0.4 eV and the anion's p down by up to 0.6 in the five where those were compared, while another choice of orbitals often changes a share by 10 to 60% of itself."}, "notes": ["Our DFT code projects the states on free atoms' orbitals, made orthogonal by Löwdin's method, and our own script averages over energy, so counts and shares are approximate.", "A shell's centre is the mean energy of the middle 80% of its filled states, over all its element's atoms, and its marks are the means around their 10% and 90% points. Its count includes its share of the bonds, so a formally empty shell has one too.", "What a shell has below the lowest energy that is counted, as in the 2s bands of N, O and F, is left out, so its count can be short.", "Energies are from the valence-band top, and states are counted down to −12 eV. A shell may have gaps between its marks, so its centre is a mean and needn't be a level. Weight in a distant band can pull a mark far out, and the centre too.", "The U lowers the filled states of the shell that it acts on and raises the empty ones, so these figures depend on its size.", "The shares of the highest filled and the lowest empty state are means over any states that are degenerate with them. Those within 0.3 eV can differ, since a flatter band nearby can outweigh that state.", "The empty d shell of Ca is projected on for the shares, and not for the counts.", "The d shell of Ca is wide enough to take in part of the neighbours' states, so its weight in the filled states can be too high.", "The remaining notes are on the crystal's structure and ground state.", "In our tests on five chlorides and bromides, the gap in r²SCAN with a U was up to 1.5 eV too narrow. We have tested no fluoride, whose gap may be several eV too narrow.", "r²SCAN+U can choose the wrong magnetic order, or give one to a crystal that really has none."], "caution": "Some of these results are doubtful; see the notes after them.", "structure": {"cell": {"a": 6.82, "b": 6.876, "c": 6.368}, "sites": [["Ca", "2a", 0, 0, 0], ["Mg", "4l", 0, 0.5, 0.2561], ["V", "2d", 0, 0, 0.5], ["F", "4i", 0, 0.322, 0], ["F", "4j", 0, 0.3083, 0.5], ["F", "8o", 0.2123, 0, 0.2656]], "relaxed_in": "r²SCAN+U (U = 1 eV on V)", "starting_structure": "a calculated one from the Alexandria database"}, "values": {"filled_shells": {"V 3d": {"electrons_per_atom": 3.4, "centre_eV": -0.76, "lower_mark_eV": -6.6, "upper_mark_eV": 0.0}, "F 2p": {"electrons_per_atom": 5.8, "centre_eV": -6.23, "lower_mark_eV": -7.5, "upper_mark_eV": -5.3}}, "shares_within_0.3_eV_of_the_valence_band_top_percent": {"V 3d": 92, "F 2p": 7, "the rest": 1}, "shares_within_0.3_eV_of_the_conduction_band_bottom_percent": {"F 2p": 1, "the rest": 98}, "shares_of_the_highest_filled_state_percent": {"V 3d": 91, "F 2p": 8, "the rest": 1}, "shares_of_the_lowest_empty_state_percent": {"the rest": 100}, "other_spins_edge_below_the_valence_band_top_eV": 4.81, "other_spins_edge_above_the_conduction_band_bottom_eV": 0.21, "top_and_bottom_have_opposite_spins": false}, "ground_state": {"method": "r²SCAN+U", "program": "our DFT code", "energy_above_hull_meV_per_atom": 43, "magnetic_order": "ferromagnetic", "kind_of_order_is_decided_in_this_method": false}, "notes_on_the_results": {"notes": ["The rest of the states lies in shells that aren't named, such as most elements' outer s, or in no orbital, as between the atoms. At the conduction-band bottom it is so large that the named shells are a poor description. Most metals' empty p shells aren't projected on, so their neighbours' counts and shares take in part of that weight.", "The remaining notes are on the crystal's structure and ground state.", "The magnetic order is undecided, since the lowest states are too close to rank with confidence.", "The gap depends on the order: in r²SCAN+U and on the same k-points, another state, with opposed spins and no net moment, has a gap that is 0.12 eV wider."]}, "run_times": {"this_property": ["Our DFT code, r²SCAN+U single point with density of states, 2 runs (12 atoms, 100 k-points, 1,296-point k-mesh for the density of states, spin-polarised): 27 to 30 s each on 16 vCPUs (AMD EPYC).", "Of these, the runs added for the analysis of the shells (methods run: r²SCAN+U) used 8.0 vCPU-minutes.", "Of these, the runs added for the analysis of the band edges (methods run: r²SCAN+U) used 7.2 vCPU-minutes.", "A calculation may also rest on runs that weren't added for it."]}}